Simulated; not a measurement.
{"formula": "Cs2K2ZnBi2", "space_group": "R-3m", "property": "relaxed structure and formation energy", "method": {"name": "r²SCAN+rVV10", "program": "dft"}, "notes": ["The values with spin–orbit coupling rest on a further run, with no atom moved. All the others leave it out.", "The hull is built from a list of measured and predicted phases of these elements, in the same method. Most of those were relaxed by a learned potential and then loosely by DFT, which in a few left the potential's cell as it was.", "Without spin–orbit coupling, which lowers free atoms of Tl, Pb, Bi and Po, the cohesive energy is too high.", "The formation energy is relative to bcc Cs, bcc K, hcp Zn and rhombohedral Bi.", "Our list of phases has no other structure of this formula, so none was compared.", "Without spin–orbit coupling, the gap in r²SCAN+rVV10 of a compound of Pb, Bi or Po can be far wider than the real one, as it is in PbTe and Bi₂Te₃.", "With spin–orbit coupling a gap in r²SCAN+rVV10 is usually too narrow, so it needn't be nearer the real one than the gap without."], "values": {"formation_energy_eV_per_atom": -0.477, "energy_above_hull_meV_per_atom": 20, "cohesive_energy_eV_per_atom": 1.93, "band_gap_eV": 0.92, "gap_is_direct": false, "least_direct_gap_eV": 1.09, "density_g_per_cm3": 4.09, "volume_Å3_per_atom": 47.95, "magnetic_order": "none", "formation_energy_with_spin_orbit_eV_per_atom": -0.47, "band_gap_with_spin_orbit_eV": 0.68, "least_direct_gap_with_spin_orbit_eV": 0.68, "dimensions_of_bonding": 3, "is_polar": false, "nearest_neighbours_Å": {"Zn–Bi": 2.55, "K–Bi": 3.5, "Cs–Zn": 3.82}, "neighbours": {"Cs": "3 Zn at 3.82 Å, 3 Bi at 3.94 Å, 3 Cs at 4.26 Å and 4 K (3 at 4.44 and 1 at 4.68 Å)", "K": "4 Bi (1 at 3.50 and 3 at 3.81 Å), 3 K at 4.41 Å and 4 Cs (3 at 4.44 and 1 at 4.68 Å)", "Zn": "2 Bi at 2.55 Å (180° apart) and 6 Cs at 3.82 Å", "Bi": "1 Zn at 2.55 Å, 4 K (1 at 3.50 and 3 at 3.81 Å) and 3 Cs at 3.94 Å"}, "lowest_mixture_of_other_formulas": [{"formula": "Cs4ZnBi2", "space_group": "C222_1", "share_of_atoms": 0.5, "formation_energy_eV_per_atom": -0.524, "structure_is_by_analogy": true}, {"formula": "K4ZnBi2", "space_group": "C222_1", "share_of_atoms": 0.5, "formation_energy_eV_per_atom": -0.469, "structure_is_from": "the Materials Project"}], "energy_above_that_mixture_meV_per_atom": 20}, "structure": {"cell": {"a": 6.341, "c": 28.918}, "sites": [["Cs", "6c", 0, 0, 0.3709], ["K", "6c", 0, 0, 0.2091], ["Zn", "3a", 0, 0, 0], ["Bi", "6c", 0, 0, 0.0882]], "relaxed_in": "r²SCAN+rVV10", "before_relaxation": {"source": "a calculated one from the Open Quantum Materials Database", "space_group": "R-3m", "cell": {"a": 6.5, "c": 29.18}, "sites": [["Cs", "6c", 0, 0, 0.379], ["K", "6c", 0, 0, 0.2097], ["Zn", "3a", 0, 0, 0], ["Bi", "6c", 0, 0, 0.0888]]}}, "notes_on_the_results": {"notes": ["DFT reaches this structure both by itself and after a learned potential has taken the relaxation's first steps. No distortion of lower symmetry was looked for, except any that an order of spins or orbitals brings, so the crystal may be unstable against one.", "No moments survive from a start with parallel spins.", "The band gap is indirect, from the zone-boundary point k = (0, 0.5, 1) to Γ. The least direct gap lies at Γ. Here k is in the reciprocal axes of the conventional cell.", "Spin–orbit coupling changes the gap by at most a third, and on average narrows the direct gaps by under a third of the least one, so the bands are taken not to be inverted by it."], "on_the_method": {"known_error": "On compounds with a large volume per atom in our tests, it missed measured formation enthalpies by 0.06 eV per atom and volumes by 1.7% on average. Its competing phases and elements may have used any of our builds. Put on one zero, their energies agreed within 0.13 meV per atom in nine of ten, but about one magnetic run in fifty ended in another state."}}, "run_times": {"relaxation_and_ground_state": ["The learned potential PET-MAD, first guess at the structure, which DFT may not use (7 atoms): 19 s on 4 vCPUs (Intel Xeon).", "r²SCAN+rVV10 single point, 5 runs (7 atoms): from 17 s (200 k-points) to 19 s (36 k-points, spin-polarised) on 4 vCPUs (Intel Xeon), summing to 88 s.", "r²SCAN+rVV10 relaxation, 2 runs (7 atoms, 5 steps): 16 s (36 k-points) and 35 s (64 k-points) on 4 vCPUs (Intel Xeon).", "r²SCAN+rVV10 relaxation (7 atoms, 108 k-points, 2 steps): 9 s on 16 vCPUs (Intel Xeon).", "r²SCAN+rVV10 single point with band energies, 2 runs (7 atoms, 108 k-points): 17 s (bands at 9 k-points) and 20 s (bands at 48 k-points) on 4 vCPUs (Intel Xeon).", "r²SCAN+rVV10+SOC single point with band energies, 2 runs (7 atoms, 32 k-points): 7 s (bands at 10 k-points) and 11 s (with a search for the band edges over many further k-points) on 16 vCPUs (Intel Xeon).", "Together these used 20 vCPU-minutes."]}}